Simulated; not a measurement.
{"series": "CC(O)CHC(O)O* → OC(O)CHCO* + C*, on the clean faces of conductors", "what_changes": "the face", "about": "These values are gathered from the members' own records, and the series may have further members that aren't given here. A pair of members is compared in the methods that have both. The methods disagree on it if two put it in opposite orders, each by more than any stated margin, and it's otherwise too close to tell if one is within that margin. Signs are counted likewise. A percentage is null where the mean size is within the margin. Agreement between methods doesn't show that they're right.", "quantities": [{"quantity": "the reaction's energy, in eV", "methods_and_checks": ["Plane-wave PAW DFT. rev-vdW-DF2 made the structures and vibrations, from starts that learned potentials proposed, and r²SCAN+rVV10, optB88-vdW and RPBE are single points on those structures. optB88-vdW is close kin to rev-vdW-DF2, so their agreement shows little, and RPBE has no dispersion, so it binds large fragments too weakly. A star marks what is adsorbed. Each fragment is alone in its cell on a clean face, where a film that grows is crowded and rough. Energies are electronic, with no zero-point energy unless they say so. Against 9 binding energies of H, O and small molecules on Ru, Rh and Ir, derived from measurements, the mean absolute error was 0.33 eV (29% of the mean size) in rev-vdW-DF2, 0.49 (43%) in r²SCAN+rVV10, 0.33 (29%) in optB88-vdW and 0.29 (25%) in RPBE. In rev-vdW-DF2, all of them were too strong. RPBE's error is mostly that of NH₃ and two alkanes, which it binds too weakly or not at all. In rev-vdW-DF2, 7 differences between them of over 0.2 eV (0.61 on average) were 25% off, and 100% had the right sign. So rev-vdW-DF2 missed our pass mark (0.2 eV and 25%, with differences under 50% off and 85% right in sign). Trends between faces are barely tested. No measured case had a halogen, a precursor or a large ligand, or was on Mo or a compound."], "members": [{"member": "Pt(111)", "rev-vdW-DF2": -0.44, "r²SCAN+rVV10": -0.46, "optB88-vdW": -0.46, "RPBE": -0.61}, {"member": "Rh(100)", "rev-vdW-DF2": -1.0, "r²SCAN+rVV10": -1.28, "optB88-vdW": -0.91, "RPBE": -0.64}], "agreement": {"margin": 0.05, "all methods but RPBE": {"on_each_member's_sign": {"agree": 2, "disagree": 0}, "on_each_pair's_order": {"agree": 1, "disagree": 0}}, "all methods": {"on_each_member's_sign": {"agree": 2, "disagree": 0}, "on_each_pair's_order": {"agree": 0, "disagree": 0, "too_close_to_tell": 1}}, "r²SCAN+rVV10 against rev-vdW-DF2": {"on_each_member's_sign": {"agree": 2, "disagree": 0}, "on_each_pair's_order": {"agree": 1, "disagree": 0}, "mean_difference": -0.15, "mean_absolute_difference_as_percent_of_the_mean_size": 20.8, "mean_absolute_difference_in_changes_between_members_as_percent_of_their_mean_size": 46.4}, "optB88-vdW against rev-vdW-DF2": {"on_each_member's_sign": {"agree": 2, "disagree": 0}, "on_each_pair's_order": {"agree": 1, "disagree": 0}, "mean_difference": 0.035, "mean_absolute_difference_as_percent_of_the_mean_size": 7.6, "mean_absolute_difference_in_changes_between_members_as_percent_of_their_mean_size": 19.6}, "RPBE against rev-vdW-DF2": {"on_each_member's_sign": {"agree": 2, "disagree": 0}, "on_each_pair's_order": {"agree": 0, "disagree": 0, "too_close_to_tell": 1}, "mean_difference": 0.095, "mean_absolute_difference_as_percent_of_the_mean_size": 36.8, "mean_absolute_difference_in_changes_between_members_as_percent_of_their_mean_size": 94.6}}}, {"quantity": "the barrier, as the rise from the reactants to the highest of them, the top and the products, in eV", "methods_and_checks": ["Plane-wave PAW DFT. rev-vdW-DF2 made the structures and vibrations, from starts that learned potentials proposed, and r²SCAN+rVV10, optB88-vdW and RPBE are single points on those structures. optB88-vdW is close kin to rev-vdW-DF2, so their agreement shows little, and RPBE has no dispersion, so it binds large fragments too weakly. A star marks what is adsorbed. Each fragment is alone in its cell on a clean face, where a film that grows is crowded and rough. Energies are electronic, with no zero-point energy unless they say so. Against 15 barriers of small molecules on Ru, Rh, Ir and NiAl, derived from measurements (three are those of functionals that match molecular beams, one of them RPBE), the mean absolute error was 0.41 eV (46% of the mean size) in rev-vdW-DF2, 0.50 (55%) in r²SCAN+rVV10, 0.35 (39%) in optB88-vdW and 0.16 (18%) in RPBE. On average rev-vdW-DF2 put the 7 from the gas 0.56 eV (77%) too low, the 5 splittings on the surface 0.29 eV (31%) too low and the 3 recombinations 0.28 eV (22%) too high. In rev-vdW-DF2, 29 differences between them of over 0.2 eV (0.87 on average) were 58% off, and 86% had the right sign. So rev-vdW-DF2 missed our pass mark (0.2 eV and 25%, with differences under 50% off and 85% right in sign). RPBE met it. Trends between faces are barely tested. No measured case had a halogen, a precursor or a large ligand, or was on Mo or a silicide."], "members": [{"member": "Pt(111)", "rev-vdW-DF2": 0.64, "r²SCAN+rVV10": 0.75, "optB88-vdW": 0.65, "RPBE": 0.51}, {"member": "Rh(100)", "rev-vdW-DF2": 0.91, "r²SCAN+rVV10": 0.91, "optB88-vdW": 0.95, "RPBE": 1.01}], "agreement": {"margin": 0.05, "all methods but RPBE": {"on_each_member's_sign": {"agree": 2, "disagree": 0}, "on_each_pair's_order": {"agree": 1, "disagree": 0}}, "all methods": {"on_each_member's_sign": {"agree": 2, "disagree": 0}, "on_each_pair's_order": {"agree": 1, "disagree": 0}}, "r²SCAN+rVV10 against rev-vdW-DF2": {"on_each_member's_sign": {"agree": 2, "disagree": 0}, "on_each_pair's_order": {"agree": 1, "disagree": 0}, "mean_difference": 0.055, "mean_absolute_difference_as_percent_of_the_mean_size": 7.1, "mean_absolute_difference_in_changes_between_members_as_percent_of_their_mean_size": 40.7}, "optB88-vdW against rev-vdW-DF2": {"on_each_member's_sign": {"agree": 2, "disagree": 0}, "on_each_pair's_order": {"agree": 1, "disagree": 0}, "mean_difference": 0.025, "mean_absolute_difference_as_percent_of_the_mean_size": 3.2, "mean_absolute_difference_in_changes_between_members_as_percent_of_their_mean_size": 11.1}, "RPBE against rev-vdW-DF2": {"on_each_member's_sign": {"agree": 2, "disagree": 0}, "on_each_pair's_order": {"agree": 1, "disagree": 0}, "mean_difference": -0.015, "mean_absolute_difference_as_percent_of_the_mean_size": 14.8, "mean_absolute_difference_in_changes_between_members_as_percent_of_their_mean_size": 85.2}}}]}